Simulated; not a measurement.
{"formula": "Ba2Sr2As2O", "space_group": "I4/mmm", "property": "Seebeck coefficient against doping and temperature", "of": {"carriers": "holes"}, "method": {"name": "Boltzmann equation at a constant relaxation time, on r²SCAN's bands with spin–orbit coupling and without rVV10", "program": "The DFT code and BoltzTraP2 26.3.1", "known_error": "In our tests on 18 doped crystals with gaps under 1 eV in r²SCAN, it missed 76 measured coefficients by 24 μV/K in the median, and nine in ten by under 100. Our checks add no k-points between the lines that a note describes, so a value can occasionally be off by several times what they show, above all where many bands cross near an edge, as in a supercell."}, "notes": ["Each mass is that of one parabolic band with as many holes and the same conductivity or Seebeck coefficient. Those are of the holes alone, and count the undoped crystal's own among them.", "The values without an axis are for grains of all orientations side by side.", "While one sign of carrier conducts, the coefficient depends on how the relaxation time changes with energy, and not on its length. The second set of values has scattering in proportion to the density of states, which in doped crystals missed measurements by more, nearly always falling short, and sometimes had the wrong sign.", "Doping only moves the Fermi level in the static crystal's bands, which is crude at 10²¹ per cm³. Phonon drag and polarons are left out, and whether the crystal can be so doped or so heated isn't calculated."], "caution": "Some of these results are doubtful; see the notes after them.", "values": {"net_doping_per_cm3": [1e+18, 1e+19, 1e+20, 1e+21], "seebeck_coefficient_microvolt_per_K": {"300 K": [386, 199, 72, 39], "600 K": [501, 308, 149, 85], "900 K": [451, 401, 227, 124]}, "seebeck_coefficient_with_scattering_by_density_of_states_microvolt_per_K": {"300 K": [328, 142, 15, -43], "600 K": [420, 226, 56, -42], "900 K": [264, 293, 111, -18]}, "seebeck_coefficient_by_axis_microvolt_per_K": {"a": {"300 K": [386, 199, 73, 37], "600 K": [502, 308, 150, 83], "900 K": [454, 401, 227, 123]}, "c": {"300 K": [388, 200, 55, 74], "600 K": [491, 297, 135, 117], "900 K": [403, 397, 228, 149]}}, "conductivity_over_relaxation_time_1e18_per_ohm_m_s": {"300 K": [0.078, 0.75, 5.7, 21], "600 K": [0.059, 0.57, 4.5, 20], "900 K": [0.047, 0.39, 3.3, 19]}, "conductivity_over_relaxation_time_by_axis_1e18_per_ohm_m_s": {"a": {"300 K": [0.11, 1.1, 7.9, 29], "600 K": [0.082, 0.8, 6.4, 28], "900 K": [0.065, 0.54, 4.7, 26]}, "c": {"300 K": [0.016, 0.15, 1.1, 3.5], "600 K": [0.011, 0.11, 0.82, 3.6], "900 K": [0.009, 0.072, 0.6, 3.5]}}, "undoped_seebeck_coefficient_microvolt_per_K": {"600 K": -155, "900 K": -175}, "undoped_seebeck_coefficient_with_scattering_by_density_of_states_microvolt_per_K": {"600 K": -350, "900 K": -319}, "undoped_seebeck_coefficient_by_axis_microvolt_per_K": {"a": {"600 K": -142, "900 K": -168}, "c": {"600 K": -298, "900 K": -250}}, "undoped_conductivity_over_relaxation_time_1e18_per_ohm_m_s": {"600 K": 0.0012, "900 K": 0.031}, "undoped_conductivity_over_relaxation_time_by_axis_1e18_per_ohm_m_s": {"a": {"600 K": 0.0016, "900 K": 0.042}, "c": {"600 K": 0.00029, "900 K": 0.0072}}, "undoped_carriers_of_each_sign_per_cm3": {"600 K": 8000000000000000.0, "900 K": 2.6e+17}, "fermi_level_below_the_valence_band_top_eV": {"300 K": [-0.05, 0.02, 0.14, 0.33], "600 K": [-0.17, -0.05, 0.1, 0.31], "900 K": [-0.33, -0.16, 0.04, 0.28]}, "conductivity_mass_in_electron_masses": {"300 K": [0.36, 0.38, 0.5, 1.4], "600 K": [0.48, 0.5, 0.62, 1.4], "900 K": [0.72, 0.73, 0.85, 1.5]}, "seebeck_mass_in_electron_masses": {"300 K": [0.43, 0.44, 0.53, 1.3], "600 K": [0.53, 0.54, 0.65, 1.5], "900 K": [0.75, 0.76, 0.87, 1.6]}, "highest_power_factor_over_relaxation_time_1e10_W_per_m_K2_s": {"300 K": 3.3, "600 K": 15, "900 K": 29}, "doping_at_that_power_factor_per_cm3": {"300 K": 3e+19, "600 K": 1e+21, "900 K": 1e+21}, "seebeck_coefficient_at_that_power_factor_microvolt_per_K": {"300 K": 136, "600 K": 85, "900 K": 124}, "with_a_coefficient_of_at_least_100_microvolt_per_K": {"highest_power_factor_over_relaxation_time_1e10_W_per_m_K2_s": {"600 K": 12}, "doping_at_that_power_factor_per_cm3": {"600 K": 4e+20}, "seebeck_coefficient_at_that_power_factor_microvolt_per_K": {"600 K": 100}}, "gap_of_these_bands_eV": 0.81}, "structure": {"cell": {"a": 4.904, "c": 17.041}, "sites": [["Ba", "4e", 0, 0, 0.1717], ["Sr", "4c", 0, 0.5, 0], ["As", "4e", 0, 0, 0.3691], ["O", "2a", 0, 0, 0]], "relaxed_in": "r²SCAN+rVV10", "starting_structure": "a calculated one, made by putting other elements into a structure from the Materials Project or the Crystallography Open Database and relaxing it with the learned potential PET-OMat"}, "ground_state": {"method": "r²SCAN+rVV10", "program": "dft", "energy_above_hull_meV_per_atom": 0, "magnetic_order": "none"}, "notes_on_the_results": {"notes": ["The undoped crystal's own electrons and holes change the coefficient by 10 μV/K or more up to 10¹⁸ per cm³ at 900 K, and the second set's often at heavier doping and lower temperature too. Those values hang on the gap, and on giving electrons and holes the same relaxation time. r²SCAN usually makes a gap too narrow. HSE06 gives these bands a gap of 1.07 eV.", "The bands have a gap of 0.81 eV, against a gap of 0.91 eV without spin–orbit coupling.", "Within 0.3 eV of their top, the valence bands have maxima at the zone-boundary point k = (0, 0, 1) (one valley), at the zone-boundary point k = (0, 0, 1) (one valley, 0.21 eV lower) and at Γ (one valley, 0.26 eV lower). Here k is in the reciprocal axes of the conventional cell. Valleys with a barrier of under 15 meV between them count as one. Where two bands cross, the interpolation can make the crossing look like a valley.", "The sums count the calculated bands' states within 1.2 eV of the band edges, with BoltzTraP2's limit on the Fermi function's argument (fd._FD_XMAX) set to 60. For the second set, our script finds the mean squared velocity at each energy in bins of 0.005 meV, on up to eight randomly shifted k-meshes.", "BoltzTraP2 interpolated the bands from 199 k-points that symmetry leaves distinct, and misses further points near the edges by about 1 meV. The crystal's lattice planes lie up to 8.5 Å apart, so each k-point near a band edge was put on a line of 12 across the zone, at right angles to those planes. As a check, the sums were repeated with lines of half as many, and with a Fourier series that is smoother from one line to the next, each time with other random shifts. That changes the given tables of Seebeck coefficients and conductivities by 3% or less, with a coefficient's size taken as at least 86 μV/K and at most 500.", "The undoped values hang on the gap, and the coefficient above all on the assumption that electrons and holes have the same relaxation time. At 600 K they hold only for a perfect crystal, since a real one's defects can outnumber so few carriers. At 300 K so few carriers cross the gap that they aren't given.", "The highest power factor is sought among the dopings of 10¹⁷ to 10²¹ per cm³ that give the coefficient the carriers' own sign, and leave the Fermi level within 0.5 eV of the gap. At 600 and 900 K it is still rising at one of those limits. At 600 K its coefficient is under 100 μV/K in size, so the carriers' own conduction of heat would leave a poor thermoelectric.", "The remaining notes are on the crystal's structure and ground state.", "At its size, the gap in r²SCAN+rVV10 is typically 20 to 40% too narrow, by our tests, and can be under half the real one."]}, "run_times": {"this_property": ["r²SCAN single point, 2 runs (7 atoms): 5 s (75 k-points) and 7 s (243 k-points) on 4 vCPUs (AMD EPYC).", "r²SCAN single point with band energies, 2 runs (7 atoms, 75 k-points): 4 s (bands at 10 k-points) and 7 s (bands at 50 k-points) on 4 vCPUs (AMD EPYC).", "r²SCAN+SOC single point with band energies, 3 runs (7 atoms, 75 k-points): from 8 s (bands at 30 k-points) to 11 s (bands at 43 k-points) on 16 vCPUs (AMD EPYC), summing to 28 s.", "r²SCAN+SOC single point with band energies (7 atoms, 75 k-points, bands at 129 k-points): 64 s on 4 vCPUs (Intel Xeon).", "BoltzTraP2, band interpolation and Boltzmann transport, 3 runs (7 atoms, 7 bands): from 10 s (199 irreducible k-points) to 12 s (136 irreducible k-points) on 4 vCPUs (AMD EPYC), summing to 32 s.", "BoltzTraP2, band interpolation and search for valleys (7 atoms, 7 bands, 76 irreducible k-points): 3 s on 4 vCPUs (AMD EPYC).", "Together these used 16 vCPU-minutes."]}}